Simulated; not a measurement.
{"formula": "Zr7Bi4", "space_group": "C2/m", "property": "Bader charges", "method": {"name": "r²SCAN, with Bader's analysis of the density", "program": "our DFT code", "known_error": "In our tests on over 100 crystals, our DFT code's and VASP's mean charges of an element differed by 0.01 e in the median, and by about 0.3 e at most, in perchlorates, where our DFT code's match a calculation with all the electrons."}, "notes": ["Sites are numbered by element in the order of the structure's list, and are given only where an element's atoms differ by 0.05 e or more.", "A Bader charge is not an oxidation state: in a salt it's usually smaller, and in an alloy it also counts how the atoms share the space.", "Our own script averages the atoms' charges, and gives any maximum of the density on a bond between two like atoms of a non-metal or metalloid to those atoms.", "Electrons between the atoms, as in an electride, count as an atom's unless the density has a maximum there.", "The values leave out spin–orbit coupling."], "structure": {"cell": {"a": 17.852, "b": 3.931, "c": 15.758, "beta": 104.74}, "sites": [["Zr", "2a", 0, 0, 0], ["Zr", "2d", 0, 0.5, 0.5], ["Zr", "4i", 0.0027, 0, 0.6526], ["Zr", "4i", 0.1897, 0, 0.5446], ["Zr", "4i", 0.1982, 0, 0.3041], ["Zr", "4i", 0.2115, 0, 0.7985], ["Zr", "4i", 0.3287, 0, 0.0403], ["Zr", "4i", 0.4272, 0, 0.8258], ["Bi", "4i", 0.0617, 0, 0.8442], ["Bi", "4i", 0.1717, 0, 0.1031], ["Bi", "4i", 0.3691, 0, 0.3401], ["Bi", "4i", 0.3739, 0, 0.6042]], "relaxed_in": "r²SCAN", "starting_structure": "a calculated one from the Open Quantum Materials Database"}, "values": {"mean_charges_e": {"Zr": 0.9, "Bi": -1.58}, "charges_of_unlike_sites_e": {"Zr1": 0.84, "Zr2": 0.66, "Zr3": 1.01, "Zr4": 0.99, "Zr5": 0.74, "Zr6": 0.96, "Zr7": 0.99, "Zr8": 0.88, "Bi1": -1.47, "Bi2": -1.68, "Bi3": -1.53, "Bi4": -1.62}, "mean_basin_volumes_Å3": {"Zr": 19.6, "Bi": 32.5}}, "ground_state": {"method": "r²SCAN", "program": "our DFT code", "energy_above_hull_meV_per_atom": 9, "magnetic_order": "none"}, "run_times": {"this_property": ["Our DFT code, r²SCAN single point with Bader charges (22 atoms, 225 k-points): 62 s on 16 vCPUs (Intel Xeon)."]}}